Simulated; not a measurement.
{"formula": "SrCaNp2O8", "space_group": "C2/m", "property": "magnetic ground state among collinear orders", "method": {"name": "r²SCAN+U (U = 1 eV on Np)", "program": "dft", "known_error": "Our tests don't give its error for the magnetic order of a compound of Np or Pu, and it can choose the wrong order, or give one to a crystal that really has none."}, "notes": ["The moments are spins alone, and a site's is that within a sphere whose radius is about 0.4 of its atom's shortest bond.", "A label such as O1 counts that element's sites, in the structure's order.", "The values with spin–orbit coupling rest on a further run, with no atom moved and the spins started along c. All the others leave it out. A small change in an actinide's spin doesn't show that the coupling matters little.", "The moments on neptunium are the spins alone, without the orbital moment, which opposes the spin and is usually as large or larger. The real moments on neptunium, and their order, may be quite different, or they may vanish.", "With spin–orbit coupling a gap in r²SCAN+U is usually too narrow, so it needn't be nearer the real one than the gap without."], "caution": "Some of these results are doubtful; see the notes after them.", "structure": {"cell": {"a": 6.404, "b": 4.185, "c": 12.056, "beta": 99.01}, "sites": [["Sr", "2a", 0, 0, 0], ["Ca", "2d", 0, 0.5, 0.5], ["Np", "4i", 0.251, 0, 0.7424], ["O", "4i", 0.058, 0, 0.2169], ["O", "4i", 0.1828, 0, 0.5796], ["O", "4i", 0.3215, 0, 0.9062], ["O", "4i", 0.4384, 0, 0.2993]], "relaxed_in": "r²SCAN+U (U = 1 eV on Np)", "starting_structure": "a calculated one, made by putting other elements into a structure from the Materials Project or the Crystallography Open Database and relaxing it with the learned potential PET-OMat"}, "values": {"magnetic_order": "antiferromagnetic", "kind_of_order_is_decided_in_this_method": false, "net_moment_μB_per_formula_unit": 0.0, "site_moments_μB": {"Np": [0.99, -0.99], "O1": [0.07, -0.07], "O2": [0.06, -0.06], "O3": [0.06, -0.06], "O4": [0.07, -0.07]}, "with_spin_orbit": {"sizes_of_spin_moments_μB": {"Np": 0.93}}, "without_it_on_the_same_k_points": {"sizes_of_spin_moments_μB": {"Np": 0.99}}, "list_of_orders": [{"order": "the ground state's order (spins opposed in none of the Np–Np pairs at 3.83 Å, all at 6.21 Å and all at 6.52 Å)", "energy_meV_per_magnetic_atom": -0.1}, {"order": "spins opposed in none of the Np–Np pairs at 3.83 Å, all at 6.21 Å and none at 6.52 Å", "energy_meV_per_magnetic_atom": -0.1}, {"order": "spins opposed in none of the Np–Np pairs at 3.83 Å, none at 6.21 Å and all at 6.52 Å", "energy_meV_per_magnetic_atom": -0.1}, {"order": "parallel spins", "energy_meV_per_magnetic_atom": 0}, {"order": "spins opposed in all of the Np–Np pairs at 3.83 Å, 2/3 at 6.21 Å and all at 6.52 Å", "energy_meV_per_magnetic_atom": 2.9}]}, "ground_state": {"method": "r²SCAN+U", "program": "dft", "energy_above_hull_meV_per_atom": 48}, "notes_on_the_results": {"notes": ["By their coarse meshes of k-points, the list's energies can be several meV off.", "The crystal's relaxation began in space group R-3m with 12 atoms in the primitive cell, and didn't keep that symmetry.", "The magnetic order is undecided, since the lowest states are too close to rank with confidence. One of them has a net moment of 2.0 μB per formula unit, and the values are for another. Spins are parallel out to 4.18 Å, and opposed in all of the Np–Np pairs at 6.21 Å and in none at 6.40 Å. The spins form alternating (001) layers, 5.8 to 6.1 Å apart.", "This is the lowest state found from 14 collinear starts. The list's distances and energies, per Np, are from rougher runs with fewer k-points, on the structure relaxed from parallel spins. With the full k-points, and relaxed only where that promised a gain, this state lies 0.1 meV per Np below parallel spins. Relaxing this order promised next to no gain, so its structure is the one to which the parallel start relaxed. In the rougher runs, an opposed order at +1.5 meV per Np has a gap in r²SCAN+U that is 0.41 eV wider than parallel spins'. The list leaves out further states, from +1.1 up.", "The electrons with a U may settle in several states, and this is the lowest that a search found in this cell. The orbitals with a U have less symmetry than the starting structure, and the atoms were free to follow. An order of f orbitals can distort a crystal far more here than it really does."]}}